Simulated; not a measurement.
{"formula": "RbNdSe2", "space_group": "R-3m", "property": "effective masses", "method": {"name": "r²SCAN+rVV10 without spin–orbit coupling or phonons, as the bare bands' conductivity masses, averaged over each edge's carriers at 300 K", "program": "Our DFT code and BoltzTraP2 26.3.1", "known_error": "We have no test with 4f electrons in the core, and in our tests against HSE06 with spin–orbit coupling, r²SCAN's mean masses were 8% off for the electrons of 12 semiconductors and 13% off for the holes of nine, which were mostly too light."}, "notes": ["A carrier's mass is the harmonic mean over directions.", "The distance to the next band is the least at one k-point, among the states within 0.1 eV of the edge.", "Real 4f levels, which are left out, can lie within the gap, and then take the place of a band edge.", "Spin–orbit coupling splits a degenerate valence top, and can make the holes' density-of-states mass lighter.", "Coordinates of k are in the reciprocal axes of the conventional cell.", "The remaining notes are on the crystal's structure and ground state.", "Nd is calculated as trivalent, with its 4f electrons held in the core, so their moment and levels are left out. Its PAW file is pslibrary's, regenerated with an added f projector that was set by agreement with VASP.", "The gap in r²SCAN+rVV10 is usually too narrow, but the 4f levels that are left out, above all Pr's and Tb's, can really lie inside a wide gap, and make the real one narrower still."], "structure": {"cell": {"a": 4.335, "c": 23.738}, "sites": [["Rb", "3a", 0, 0, 0], ["Nd", "3b", 0, 0, 0.5], ["Se", "6c", 0, 0, 0.2346]], "relaxed_in": "r²SCAN+rVV10", "starting_structure": "a measured one from the Crystallography Open Database"}, "values": {"electron_mass_mₑ": 0.53, "electron_masses_by_direction_mₑ": {"in the ab plane": 0.47, "along c": 0.71}, "electron_density_of_states_mass_mₑ": 1.3, "effective_density_of_conduction_states_at_300_K_per_cm3": 3.8e+19, "conduction_bottom_at": "zone-boundary point k = (0, 0.5, 1)", "distance_to_the_next_conduction_band_eV": 2.27, "hole_mass_mₑ": 0.75, "hole_masses_by_direction_mₑ": {"in the ab plane": 0.54, "along c": 3.0}, "hole_density_of_states_mass_mₑ": 1.5, "effective_density_of_valence_states_at_300_K_per_cm3": 4.4e+19, "valence_top_at": "Γ", "distance_to_the_next_valence_band_eV": 0.0}, "ground_state": {"method": "r²SCAN+rVV10", "program": "our DFT code", "energy_above_hull_meV_per_atom": 0, "magnetic_order_without_4f_moments": "none"}, "notes_on_the_results": {"notes": ["Two bands meet at the valence top."]}, "run_times": {"this_property": ["Our DFT code, r²SCAN+rVV10 single point with band energies, 4 runs (4 atoms, 81 k-points): from 7 s (bands at 50 k-points) to 14 s (bands at 248 k-points) on 4 vCPUs (AMD EPYC), summing to 47 s.", "Our DFT code, r²SCAN+rVV10 single point with band energies, 2 runs (4 atoms, 81 k-points, bands at 320 k-points): 7 s each on 16 vCPUs (AMD EPYC).", "BoltzTraP2, band interpolation and Boltzmann transport (4 atoms, 4 bands, 742 irreducible k-points): 33 s on 4 vCPUs (Intel Xeon).", "Together these used 9.1 vCPU-minutes."]}}